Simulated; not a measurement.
{"formula": "Ni5GaBi", "space_group": "P4/mmm", "property": "plasma frequency and Fermi velocity", "method": {"name": "r²SCAN", "program": "The DFT code and BoltzTraP2 26.3.1", "known_error": "In our tests on 28 metals, its plasma frequencies missed the measured ones by 13% in the median and were mostly too high, most of all in the magnets Fe and FeSn, at 1.7 and 2.6 times the measured."}, "notes": ["BoltzTraP2 interpolated the bands from 9828 irreducible k-points. The sums over the Fermi surface are at 300 K, without spin–orbit coupling. The plasma frequency is Drude's, unscreened. All electrons are taken to have one mean free path λ, which isn't calculated. Correlations that make electrons heavier are left out."], "values": {"plasma_frequency_eV": 3.03, "rms_fermi_velocity_1e5_m_per_s": 3.16, "resistivity_times_mean_free_path_1e-16_ohm_m2": 19.9, "lowest_plasma_frequency_eV": 2.9, "highest_plasma_frequency_eV": 3.28, "resistivity_times_mean_free_path_along_best_axis_1e-16_ohm_m2": 19.6, "resistivity_times_mean_free_path_along_worst_axis_1e-16_ohm_m2": 20.0}, "structure": {"cell": {"a": 3.608, "c": 7.228}, "sites": [["Ni", "1a", 0, 0, 0], ["Ni", "4i", 0, 0.5, 0.2327], ["Ga", "1c", 0.5, 0.5, 0], ["Bi", "1b", 0, 0, 0.5]], "relaxed_in": "r²SCAN", "starting_structure": "a calculated one from the Open Quantum Materials Database"}, "ground_state": {"method": "r²SCAN", "program": "dft", "energy_above_hull_meV_per_atom": 106, "magnetic_order": "none"}, "notes_on_the_results": {"notes": ["The plasma frequency is 2.90 eV in the ab plane and 3.28 along c, with a root mean square of 3.03. On their own k-mesh, these sums have 0.47 states per eV and atom at the Fermi level.", "The resistivity times λ is 20.0 × 10⁻¹⁶ Ω m² in the ab plane and 19.6 along c, with a harmonic mean of 19.9."]}, "run_times": {"this_property": ["r²SCAN single point with band energies, 2 runs (7 atoms, 486 k-points): 25 s (bands at 90 k-points) and 30 s (bands at 216 k-points) on 4 vCPUs (Intel Xeon).", "r²SCAN single point with band energies, 18 runs (7 atoms, 486 k-points): from 11 s (bands at 320 k-points) to 33 s (bands at 1,200 k-points) on 16 vCPUs (Intel Xeon), summing to 6.2 min.", "BoltzTraP2, band interpolation and Boltzmann transport, 4 runs (7 atoms, 8 bands): from 5 s (90 irreducible k-points) to 15 s (1,330 irreducible k-points) on 4 vCPUs (AMD EPYC), summing to 31 s.", "BoltzTraP2, band interpolation and Boltzmann transport, 2 runs (7 atoms, 8 bands): 58 s (3,598 irreducible k-points) and 7.9 min (9,828 irreducible k-points) on 32 vCPUs (AMD EPYC).", "Together these used 6.5 vCPU-hours."]}}